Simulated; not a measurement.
{"formula": "Zr6C2NS3", "space_group": "C2/m", "property": "Bader charges", "method": {"name": "r²SCAN, with Bader's analysis of the density", "program": "our DFT code", "known_error": "In our tests on over 100 crystals, our DFT code's and VASP's mean charges of an element differed by 0.01 e in the median, and by about 0.3 e at most, in perchlorates, where our DFT code's match a calculation with all the electrons."}, "notes": ["A Bader charge is not an oxidation state: in a salt it's usually smaller, and in an alloy it also counts how the atoms share the space.", "Our own script averages the atoms' charges, and gives any maximum of the density on a bond between two like atoms of a non-metal or metalloid to those atoms.", "Electrons between the atoms, as in an electride, count as an atom's unless the density has a maximum there."], "structure": {"cell": {"a": 5.964, "b": 10.332, "c": 6.344, "beta": 108.3}, "sites": [["Zr", "4i", 0.2694, 0, 0.8041], ["Zr", "8j", 0.2327, 0.1674, 0.1955], ["C", "4g", 0, 0.3335, 0], ["N", "2a", 0, 0, 0], ["S", "2d", 0, 0.5, 0.5], ["S", "4h", 0, 0.1676, 0.5]], "relaxed_in": "r²SCAN", "starting_structure": "a calculated one from the Alexandria database"}, "values": {"mean_charges_e": {"Zr": 1.78, "C": -2.24, "N": -1.97, "S": -1.41}, "mean_basin_volumes_Å3": {"Zr": 12.9, "C": 14.8, "N": 13.4, "S": 21.8}}, "ground_state": {"method": "r²SCAN", "program": "our DFT code", "energy_above_hull_meV_per_atom": 86, "magnetic_order": "none"}, "run_times": {"this_property": ["Our DFT code, r²SCAN single point with Bader charges (12 atoms, 480 k-points): 15 s on 16 vCPUs (AMD EPYC)."]}}